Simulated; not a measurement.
{"formula": "Ba4P", "space_group": "Fdd2", "property": "Bader charges", "method": {"name": "r²SCAN+rVV10, with Bader's analysis of the density", "program": "our DFT code", "known_error": "In our tests on over 100 crystals, our DFT code's and VASP's mean charges of an element differed by 0.01 e in the median, and by about 0.3 e at most, in perchlorates, where our DFT code's match a calculation with all the electrons."}, "notes": ["Sites are numbered by element in the order of the structure's list, and are given only where an element's atoms differ by 0.05 e or more.", "A Bader charge is not an oxidation state: in a salt it's usually smaller, and in an alloy it also counts how the atoms share the space.", "Our own script averages the atoms' charges, and gives any maximum of the density on a bond between two like atoms of a non-metal or metalloid to those atoms.", "Electrons between the atoms, as in an electride, count as an atom's unless the density has a maximum there."], "caution": "The crystal's structure or ground state is in some doubt; see the notes after the results.", "structure": {"cell": {"a": 15.191, "b": 15.409, "c": 9.171}, "sites": [["Ba", "16b", 0.1228, 0.0892, 0], ["Ba", "16b", 0.1184, 0.0882, 0.4862], ["P", "8a", 0, 0, 0.2279]], "relaxed_in": "r²SCAN+rVV10", "starting_structure": "a calculated one from the Alexandria database"}, "values": {"mean_charges_e": {"Ba": 0.5, "P": -2.0}, "charges_of_unlike_sites_e": {"Ba1": 0.11, "Ba2": 0.89}, "mean_basin_volumes_Å3": {"Ba": 55.6, "P": 46.0}}, "ground_state": {"method": "r²SCAN+rVV10", "program": "our DFT code", "energy_above_hull_meV_per_atom": 43, "magnetic_order": "ferromagnetic", "kind_of_order_is_decided_in_this_method": false}, "notes_on_the_results": {"notes": ["The remaining notes are on the crystal's structure and ground state.", "DFT often gives a metal weak moments that the real one lacks, so this one's may not be real."]}, "run_times": {"this_property": ["Our DFT code, r²SCAN+rVV10 single point with Bader charges (10 atoms, 6×6×6 k-mesh, spin-polarised): 9.6 min on 16 vCPUs (AMD EPYC)."]}}